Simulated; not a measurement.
{"formula": "Y3CuGeS7", "space_group": "P6_3", "property": "piezoelectric response", "method": {"name": "r²SCAN, from the Berry phases and stresses of strained cells, the Born charges and the vibrations at Γ, at 0 K", "program": "dft", "known_error": "In our tests of r²SCAN on three crystals like wurtzite, d₃₃ was 2 to 20% from the measured one, and a soft crystal's coefficients, or those whose electrons' and atoms' parts largely cancel, can be much further off."}, "notes": ["The coefficients are the independent ones of one domain, in Voigt's notation, with x along a and y in the plane of a and b. e is for a held strain, and d for a free crystal.", "The remaining notes are on the crystal's structure and ground state.", "r²SCAN puts Cu's and Ag's filled d levels too high, so such a compound's gap is typically 0.6 to 1.1 eV too narrow, and can close."], "structure": {"cell": {"a": 9.844, "c": 5.855}, "sites": [["Y", "6c", 0.1359, 0.3582, 0], ["Cu", "2a", 0, 0, 0.0673], ["Ge", "2b", "1/3", "2/3", 0.4185], ["S", "2b", "1/3", "2/3", 0.7929], ["S", "6c", 0.0987, 0.577, 0.2593], ["S", "6c", 0.1013, 0.2581, 0.5462]], "relaxed_in": "r²SCAN", "starting_structure": "a calculated one from the Materials Project"}, "values": {"largest_longitudinal_e_C_per_m2": 1.78, "largest_longitudinal_d_pC_per_N": 66.9, "largest_shear_d_pC_per_N": 70.5, "size_of_hydrostatic_d_pC_per_N": 20.7, "largest_longitudinal_g_mV_m_per_N": 240, "largest_thickness_coupling_k2_percent": 25.3, "largest_shear_thickness_coupling_k2_percent": 28.3, "largest_clamped_film_e31f_C_per_m2": 1.88, "largest_harvesting_figure_GPa": 17.4, "e_C_per_m2": {"e14": 0.07, "e15": 0.25, "e31": 0.32, "e33": -1.78}, "d_pC_per_N": {"d14": 1.8, "d15": 6.3, "d31": 23.1, "d33": -66.9}, "elastic_constants_GPa": {"C11": 130, "C12": 41.8, "C13": 54.4, "C33": 64.1, "C44": 40.0}}, "ground_state": {"method": "r²SCAN", "program": "dft", "energy_above_hull_meV_per_atom": 0, "magnetic_order": "none"}, "notes_on_the_results": {"notes": ["The longitudinal e is largest in size along c, at −1.78 C/m². Of that, −0.11 comes from the electrons with the atoms held, and −1.67 from the atoms' shifts, to which the vibration at 172 cm⁻¹ (52% S and 41% Y, by kinetic energy) gives −1.01.", "A plate's most nearly longitudinal thickness vibration has a coupling k² of up to 25.3%, with the plate's normal along c. Along it, the static permittivity with the cell held is 16.4, and the stiffness against stretching is 64 GPa. A shear thickness vibration's k² is up to 28.3%, with the normal along any direction 32° from c. Its motion is along (x, y, z) = (0.71, −0.02, −0.70) if the normal lies between x and z, with an e of 1.02 C/m² in size and a stiffness at zero field of 18.9 GPa. The static permittivity along that normal is 15.9.", "In a film that its substrate holds in the plane, the transverse coefficient e₃₁,f, which is the charge on its faces for a stretch in the plane, is up to 1.88 C/m² in size, with the film's normal along any direction 18° from c. With that normal, e₃₁,f is +1.88 C/m² for a stretch along (x, y, z) = (−0.01, 1.00, 0.00) if the normal lies between x and z, against +1.33 for one across that. Of the +1.88, +0.11 comes from the electrons with the atoms held, and +1.77 from the atoms' shifts, to which the vibration at 172 cm⁻¹ (52% S and 41% Y, by kinetic energy) gives +0.97. The harvesting figure e₃₁,f²/ε is up to 17.4 GPa, with the normal along any direction 13° from c, where e₃₁,f is 1.87 C/m² in size and the film's relative permittivity is 22.7.", "In size, the largest longitudinal d is 66.9 pC/N, along c. The largest voltage coefficient g of a plate with electrodes on its faces, which is d over the free crystal's permittivity, both along its normal, is 240 mV m/N, along c. The largest shear coefficient of any cut is 70.5 pC/N in size, with the field along any direction 35° from c, and the shear in a plane that contains the field. The hydrostatic coefficient, which is the polarisation that an equal pressure on all sides gives, is 20.7 pC/N in size. For a field along the polar axis, in whichever sense gives the larger result, the least of the three principal strain coefficients is −23.1 pC/N."]}, "run_times": {"this_property": ["r²SCAN DFPT Γ-point phonons, permittivity and Born charges with their ground state (24 atoms, 45 k-points, further k-points of its own for the field's response): 2.0 min on 16 vCPUs (AMD EPYC).", "r²SCAN single point with Berry-phase polarisation, 3 runs (24 atoms, 45 k-points): 1.7 to 1.8 min each on 4 vCPUs (AMD EPYC), summing to 5.2 min.", "r²SCAN single point with Berry-phase polarisation, 2 runs (24 atoms, 45 k-points): 75 to 78 s each on 16 vCPUs (AMD EPYC).", "Together these used 94 vCPU-minutes."]}}